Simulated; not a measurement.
{"formula": "MoFeAs", "space_group": "Pnma", "property": "plasma frequency and Fermi velocity", "method": {"name": "r²SCAN", "program": "The DFT code and BoltzTraP2 26.3.1", "known_error": "In our tests on 28 metals, its plasma frequencies missed the measured ones by 13% in the median and were mostly too high, most of all in the magnets Fe and FeSn, at 1.7 and 2.6 times the measured."}, "notes": ["BoltzTraP2 interpolated the bands from 540 irreducible k-points. The sums over the Fermi surface are at 300 K, without spin–orbit coupling. The plasma frequency is Drude's, unscreened. All electrons are taken to have one mean free path λ, which isn't calculated. Correlations that make electrons heavier are left out.", "These are the figures of the magnetic order that is given, and can change much with that order.", "The remaining notes are on the crystal's structure and ground state.", "r²SCAN puts the magnetic metals Cr, Fe and Co too low in energy beside many of their compounds, so one that has been made can seem unstable, most of all where that element is among its competing phases.", "r²SCAN can give a metal moments that are too large, or that the real one lacks, and can choose the wrong order."], "values": {"plasma_frequency_eV": 1.55, "rms_fermi_velocity_1e5_m_per_s": 1.54, "resistivity_times_mean_free_path_1e-16_ohm_m2": 35.7, "lowest_plasma_frequency_eV": 1.4, "highest_plasma_frequency_eV": 1.68, "resistivity_times_mean_free_path_along_best_axis_1e-16_ohm_m2": 30.9, "resistivity_times_mean_free_path_along_worst_axis_1e-16_ohm_m2": 43.1}, "structure": {"cell": {"a": 6.019, "b": 3.913, "c": 6.92}, "sites": [["Mo", "4c", 0.0158, 0.25, 0.1864], ["Fe", "4c", 0.1399, 0.25, 0.5617], ["As", "4c", 0.2606, 0.25, 0.8847]], "relaxed_in": "r²SCAN", "starting_structure": "a calculated one from the Alexandria database"}, "ground_state": {"method": "r²SCAN", "program": "dft", "energy_above_hull_meV_per_atom": 197, "magnetic_order": "antiferromagnetic"}, "notes_on_the_results": {"notes": ["The plasma frequency is 1.68 eV along a, 1.55 along b and 1.40 along c, with a root mean square of 1.55. On their own k-mesh, these sums have 0.52 states per eV and atom at the Fermi level.", "The resistivity times λ is 30.9 × 10⁻¹⁶ Ω m² along a, 35.1 along b and 43.1 along c, with a harmonic mean of 35.7."]}, "run_times": {"this_property": ["r²SCAN single point with band energies, 5 runs (12 atoms, 600 k-points, spin-polarised): from 66 s (bands at 90 k-points) to 3.6 min (bands at 540 k-points) on 16 vCPUs (Intel Xeon), summing to 11 min.", "BoltzTraP2, band interpolation and Boltzmann transport, 3 runs (12 atoms, 16 bands): from 5 s (90 irreducible k-points) to 8 s (540 irreducible k-points) on 4 vCPUs (AMD EPYC), summing to 18 s.", "Together these used 3.1 vCPU-hours."]}}